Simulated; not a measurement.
{"reaction": "Al(SiH3)Cl2 → Al(SiH3)Cl + Cl", "what": "Loss of Cl from dichloro(silyl)aluminium as a radical, in the gas", "ligands": {"SiH3": "silyl"}, "about": "Each species is calculated as one uncharged molecule in vacuum, in its lowest form found, whatever its form in a real solid, liquid or vapour. Molecules are chosen to fill series, and some have never been made.", "series": ["Loss of Cl from M(SiH3)Cl2 as a radical, in the gas", "Loss of X from Al(SiH3)X2 as a radical, in the gas", "Loss of Cl from AlCl2Z as a radical, in the gas"], "method": {"program": "The DFT code, in Gaussian basis sets, with all electrons and scalar relativity (X2C).", "structures": "Shapes, conformers and spins were searched with the learned potential OrbMol-v2. The lowest few of each spin were then relaxed in PBE0-D3(BJ), which also gave the harmonic vibrations. That used x2c-TZVPPall on C and H, and the energies' basis on other atoms.", "energies": "Single points on those structures, each with a search for lower electronic states, in x2c-TZVPPall (quadruple zeta from K on) with added diffuse functions, and with no counterpoise correction. Open shells are unrestricted, and so is a singlet where that lowers it. Each species has the spin that is lowest in ωB97M-V, which is the main method. ωB97M(2) is a double hybrid.", "CCSD(T)": "On restricted Hartree–Fock orbitals, in x2c-TZVPPall, plus MP2's change on going to x2c-QZVPPall with added diffuse functions. Hf to Hg instead have cc-pwCVTZ-PP and cc-pwCVQZ-PP, with core potentials. The valence is correlated, with any shells just under it, and the rest is frozen. It isn't extrapolated to a complete basis.", "thermal_terms": "An ideal gas at 1 bar, of rigid rotors with PBE0-D3(BJ)'s unscaled harmonic vibrations. The entropy of modes under about 100 cm⁻¹ is damped by Grimme's formula. Only one conformer counts, so entropies and free energies of floppy molecules are rough. All the methods share these terms, and the spin–orbit shift.", "charges_and_bond_orders": "Intrinsic charges and spin populations come from the DFT code's own form of intrinsic atomic orbitals, and bond orders are Wiberg–Mayer indices in similar orbitals.", "spin_orbit_coupling": "Only degenerate radicals' first-order lowering is counted, from their PBE0 orbitals, or for a free atom from the DFT code's built-in PBE atom."}, "check_against_measurements": "This reaction counts as unchecked, as the check had too few cases like it. On 36 measured main-group bond enthalpies (nearly all to H, halogens or alkyls, and none of them to Ga or In), ωB97M-V is off by a mean of 10 kJ/mol (3.1%), and passes the marks that were set beforehand.", "check_of_the_search": "Of 139 random reactions that were searched again, with 2.5 times the effort and other random starts, 0 of 263 species and 2 of 32 saddles came out over 4 kJ/mol lower. The largest fall in a barrier was 41 kJ/mol (13%). The reaction enthalpies moved by a mean of 0.1 kJ/mol (0.04%). That leaves out 1 whose repeat hadn't ended.", "products_less_reactants": {"enthalpy_at_298_K_kJ_per_mol": {"ωB97M-V": 490.6, "PBE0-D3(BJ)": 473.6, "r²SCAN-D4": 478.8, "ωB97M(2)": 486.6, "CCSD(T)": 483.2}, "agreement": "The 5 values agree on its sign. They span 17 kJ/mol, or 3% of ωB97M-V's.", "its_parts_kJ_per_mol": {"ωB97M-V electronic energy": 498.0, "spin–orbit shift": -3.7, "PBE0-D3(BJ) zero-point energy": -6.5, "heating to 298 K": 2.7}, "PBE0-D3(BJ)_entropy_at_298_K_J_per_mol_K": 139, "ωB97M-V_Gibbs_energy_at_1_bar_kJ_per_mol": {"298 K": 449, "500 K": 421, "700 K": 392}, "D3(BJ)_dispersion's_part_of_PBE0's_value_kJ_per_mol": 4.1}, "the_broken_bond_in_PBE0-D3(BJ)": {"ligand": "Cl", "distances_Å": {"Al–Cl": 2.091}, "bond_order": 0.96, "relaxed_force_constant_N_per_m": 256, "ligand's_intrinsic_charge_e": -0.36, "ligand's_Bader_charge_e": -0.82, "electronic_energy_to_part_the_unrelaxed_fragments_kJ_per_mol": 483, "their_relaxation_afterwards_kJ_per_mol": {"the rest": -4, "the ligand": 0}}, "ceilings_on_the_rate": {"method": "A rough ceiling, as no path was searched: the equilibrium constant, times the rate at which the two products would rejoin if every collision of hard spheres 5 Å across did so, and at most kT/h. A barrier to rejoining, a change of spin or the need to line up makes the real rate lower, perhaps by powers of ten. It's the forward rate alone, in the high-pressure limit, so a small molecule at a reactor's pressure can be far slower, and a surface far faster. The rates aren't checked against measurements, and an error of 10 kJ/mol changes one 8-fold at 300 °C. The methods share their entropies, whose error can be tenfold too, and isn't in the spread.", "200 °C": {"log10_of_the_rate_per_s": {"ωB97M-V": -37.0, "PBE0-D3(BJ)": -35.1, "r²SCAN-D4": -35.7, "ωB97M(2)": -36.6, "CCSD(T)": -36.2}, "spread_across_methods_in_powers_of_ten": 1.9, "in_ωB97M-V": {"set_by": "the products' parting", "ΔH_kJ_per_mol": 491, "log10_of_the_prefactor_of_exp(−ΔH/RT)_per_s": 17.2}}, "300 °C": {"log10_of_the_rate_per_s": {"ωB97M-V": -27.6, "PBE0-D3(BJ)": -26.0, "r²SCAN-D4": -26.5, "ωB97M(2)": -27.2, "CCSD(T)": -26.9}, "spread_across_methods_in_powers_of_ten": 1.6, "in_ωB97M-V": {"set_by": "the products' parting", "ΔH_kJ_per_mol": 491, "log10_of_the_prefactor_of_exp(−ΔH/RT)_per_s": 17.2}}, "400 °C": {"log10_of_the_rate_per_s": {"ωB97M-V": -20.9, "PBE0-D3(BJ)": -19.6, "r²SCAN-D4": -20.0, "ωB97M(2)": -20.6, "CCSD(T)": -20.4}, "spread_across_methods_in_powers_of_ten": 1.3, "in_ωB97M-V": {"set_by": "the products' parting", "ΔH_kJ_per_mol": 491, "log10_of_the_prefactor_of_exp(−ΔH/RT)_per_s": 17.2}}}, "species": [{"species": "Al(SiH3)Cl2", "name": "dichloro(silyl)aluminium", "formula": "H3AlCl2Si", "spin": "singlet", "starts_relaxed": {"by the learned potential": 24, "by DFT, until clearly higher": 3}, "in_PBE0-D3(BJ)": {"bonds_to_the_centre": [{"ligand": "SiH3", "count": 1, "distances_Å": {"Al–Si": 2.43}, "bond_order": 0.94, "relaxed_force_constant_N_per_m": 141, "ligand's_intrinsic_charge_e": -0.1}, {"ligand": "Cl", "count": 2, "distances_Å": {"Al–Cl": 2.09}, "bond_order": 0.96, "relaxed_force_constant_N_per_m": 256, "ligand's_intrinsic_charge_e": -0.36}], "angles_degrees": {"Cl–Al–Cl": [117], "Cl–Al–Si": [121, 122]}, "centre's_charge_e": {"intrinsic": 0.82, "Bader": 2.19}, "dipole_moment_D": 1.55, "highest_filled_level_eV": -8.33, "orbital_gap_eV": 6.43, "zero_point_energy_kJ_per_mol": 72.5, "entropy_at_298_K_J_per_mol_K": 357, "strongest_harmonic_infrared_bands_[cm⁻¹,km/mol]": [[536, 127], [591, 136], [848, 215], [933, 76], [2222, 131]], "atoms_Å": "Al 0.000 0.000 0.000; Si -1.555 0.664 1.745; H -0.795 0.998 2.980; H -2.340 1.855 1.330; H -2.484 -0.455 2.052; Cl 0.578 1.301 -1.530; Cl 0.847 -1.912 -0.014"}}, {"species": "Al(SiH3)Cl", "name": "chloro(silyl)aluminium", "formula": "H3AlClSi", "spin": "doublet", "⟨S²⟩_in_ωB97M-V": 0.753, "starts_relaxed": {"by the learned potential": 24, "by DFT, until clearly higher": 4}, "in_PBE0-D3(BJ)": {"bonds_to_the_centre": [{"ligand": "SiH3", "count": 1, "distances_Å": {"Al–Si": 2.493}, "bond_order": 0.95, "relaxed_force_constant_N_per_m": 104, "ligand's_intrinsic_charge_e": -0.1}, {"ligand": "Cl", "count": 1, "distances_Å": {"Al–Cl": 2.121}, "bond_order": 1.01, "relaxed_force_constant_N_per_m": 223, "ligand's_intrinsic_charge_e": -0.37}], "angles_degrees": {"Cl–Al–Si": [113]}, "centre's_charge_e": {"intrinsic": 0.47, "Bader": 1.33}, "centre's_intrinsic_spin_population": 0.75, "dipole_moment_D": 1.56, "highest_filled_level_eV": -5.78, "orbital_gap_eV": 3.0, "zero_point_energy_kJ_per_mol": 66.1, "entropy_at_298_K_J_per_mol_K": 330, "strongest_harmonic_infrared_bands_[cm⁻¹,km/mol]": [[514, 94], [828, 282], [2189, 58], [2206, 67], [2215, 82]], "atoms_Å": "Al 0.000 0.000 0.000; Si -0.095 2.490 -0.093; H 0.167 3.052 1.261; H 0.934 3.007 -1.037; H -1.433 2.953 -0.548; Cl 1.886 -0.750 0.615"}}, {"species": "Cl", "name": "chlorine atom", "formula": "Cl", "smiles": "[Cl]", "spin": "doublet", "⟨S²⟩_in_ωB97M-V": 0.752}], "run_times": ["search over shapes, conformers and spins, with the learned potential OrbMol-v2, 2 runs (6 to 7 atoms): 20 to 32 s each on 4 vCPUs (AMD EPYC).", "PBE0-D3(BJ) relaxations and vibrations, in the DFT code, 3 runs (1 to 7 atoms): 5 to 162 s each on 4 vCPUs (AMD EPYC, Intel Xeon).", "single points in four functionals, with PBE0's charges and bond orders, in the DFT code, 3 runs (1 to 7 atoms): 7 to 48 s each on 4 vCPUs (AMD EPYC, Intel Xeon).", "CCSD(T) in a triple-zeta basis, and MP2 in a quadruple-zeta one, in the DFT code, 2 runs (6 to 7 atoms): 20 to 34 s each on 8 vCPUs (AMD EPYC).", "CCSD(T) in a triple-zeta basis, and MP2 in a quadruple-zeta one, in the DFT code (1 atoms): 4 s on 4 vCPUs (AMD EPYC).", "PBE0-D3(BJ) single points of the two unrelaxed fragments, in the DFT code (6 atoms): 7 s on 4 vCPUs (AMD EPYC)."]}